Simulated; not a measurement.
{"material": "amorphous Y₀.₈Si₀.₂O₁.₁₆N₀.₂₉ on 4H-SiC", "family": "amorphous insulators on GaN and silicon carbide", "design": {"channel": "4H-SiC", "host": "Y", "guest": "Si", "share": 0.2, "nitrogen": 0.2}, "what": "one periodic stack of amorphous Y₀.₈Si₀.₂O₁.₁₆N₀.₂₉ and 4H-SiC(0001), with two interfaces", "formula": "Y32C120H24N14O55Si128", "method": "Quenched from the melt with the learned potential PET-MAD, and partly relaxed in r²SCAN with the channel's inner planes held. The barriers use this stack's line-up, HSE06 edges for the channel, and dielectric-dependent PBE0 edges for the vibrating glass. The channel is two mirrored halves, whose backs are capped with hydrogen and face each other across a gap.", "check_against_measurements": {"summary": "Barriers for holes were compared with 18 photoemission values from three groups, mostly of simple oxides on GaN. A change of insulator within one group's values was 0.63 eV off, against 1.03 eV for predicting no change, but among the metal oxides alone it was hardly better than predicting no change. Barriers for electrons failed the same check (1.6 eV off, no better than no change), and oxynitrides, the interface's own dipole and the other properties are unchecked.", "properties": {"barrier for holes": {"bar": "missed, with an error in a change of 0.63 eV, where 0.5 was allowed and predicting no change gives 1.03", "least_change_taken_as_resolved": "0.65 eV"}}, "failed": {"barrier for electrons": "an error in a change of 1.63 eV, against a bar of 0.50 and 1.60 for predicting no change"}}, "known_limit": "Against 12 measured cases on GaN and SiC, ten of this method's conduction edges were within about 0.8 eV, as often high as low. MgO's was about 3 eV too low, and that of an oxide of Al and Ti 1.5 eV too high. So a change in the barrier for electrons between insulators was no better than predicting none.", "caveats": ["By our own rule, a cell is partly crystallised if its cations' strongest Bragg peak is over half a perfect crystal's. Glassy ones have 0.15 to 0.4 of it, and some lie between.", "The hybrid's gaps of these glasses can miss those of real films by about 2 eV either way. Silica's is 9.9 eV against a measured 8.9 (Afanas'ev and Stesmans, 2000), and MgO's barriers on GaN are 2.3 eV for holes and 0.1 for electrons, against a measured 1.2 and 2.8 (Supardan and colleagues, 2019)."], "quench_ps": 13.8, "partly_crystallised": false, "strongest_bragg_peak_of_the_cations": 0.213, "barriers_ev": {"electrons": 0.523, "holes": 0.906}, "r2scan_gap_at_one_k_point_ev": 1.773, "largest_force_left_ev_angstrom": 0.095, "structure_from_learned_potential": {"lattice_angstrom": [[9.228, 5.328, 0.0], [-9.228, 5.328, 0.0], [0.0, 0.0, 45.727]], "sites_fractional": [["Si", 0.9959, 0.4986, 0.6], ["Si", 0.1731, 0.8393, 0.5994], ["Si", 0.0, 0.9993, 0.6011], ["Si", 0.1682, 0.3357, 0.5913], ["Si", 0.3289, 0.6727, 0.603], ["Si", 0.3356, 0.1722, 0.6021], ["Si", 0.504, 0.5028, 0.6007], ["Si", 0.6673, 0.8344, 0.6034], ["Si", 0.5061, 0.0076, 0.6001], ["Si", 0.6672, 0.3398, 0.598], ["Si", 0.839, 0.6709, 0.5993], ["Si", 0.8359, 0.1627, 0.597], ["C", 0.1639, 0.6667, 0.5865], ["C", 0.338, 0.0072, 0.5862], ["C", 0.1662, 0.1665, 0.5866], ["C", 0.3357, 0.5052, 0.5873], ["C", 0.5, 0.835, 0.5875], ["C", 0.4984, 0.3356, 0.5858], ["C", 0.6689, 0.6689, 0.5868], ["C", 0.8343, 0.9959, 0.5856], ["C", 0.672, 0.1724, 0.5854], ["C", 0.835, 0.5033, 0.5849], ["C", 0.0047, 0.8381, 0.586], ["C", 0.0009, 0.3348, 0.5848], ["Si", 0.1664, 0.6672, 0.5449], ["Si", 0.3346, 0.0015, 0.5448], ["Si", 0.1663, 0.1653, 0.544], ["Si", 0.3349, 0.5023, 0.5442], ["Si", 0.4998, 0.8336, 0.5456], ["Si", 0.4997, 0.3335, 0.5445], ["Si", 0.6671, 0.6673, 0.5451], ["Si", 0.8327, 0.9977, 0.5445], ["Si", 0.6669, 0.1671, 0.5442], ["Si", 0.8338, 0.5011, 0.5441], ["Si", 0.0004, 0.8341, 0.5446], ["Si", 0.9996, 0.3338, 0.5431], ["C", 0.1667, 0.5, 0.5306], ["C", 0.3333, 0.8333, 0.5306], ["C", 0.1667, 1.0, 0.5306], ["C", 0.3333, 0.3333, 0.5306], ["C", 0.5, 0.6667, 0.5306], ["C", 0.5, 0.1667, 0.5306], ["C", 0.6667, 0.5, 0.5306], ["C", 0.8333, 0.8333, 0.5306], ["C", 0.6667, 1.0, 0.5306], ["C", 0.8333, 0.3333, 0.5306], ["C", 0.0, 0.6667, 0.5306], ["C", 0.0, 0.1667, 0.5306], ["Si", 0.1667, 0.5, 0.4892], ["Si", 0.3333, 0.8333, 0.4892], ["Si", 0.1667, 1.0, 0.4892], ["Si", 0.3333, 0.3333, 0.4892], ["Si", 0.5, 0.6667, 0.4892], ["Si", 0.5, 0.1667, 0.4892], ["Si", 0.6667, 0.5, 0.4892], ["Si", 0.8333, 0.8333, 0.4892], ["Si", 0.6667, 1.0, 0.4892], ["Si", 0.8333, 0.3333, 0.4892], ["Si", 0.0, 0.6667, 0.4892], ["Si", 0.0, 0.1667, 0.4892], ["C", 0.1667, 0.6667, 0.4754], ["C", 0.3333, 0.0, 0.4754], ["C", 0.1667, 0.1667, 0.4754], ["C", 0.3333, 0.5, 0.4754], ["C", 0.5, 0.8333, 0.4754], ["C", 0.5, 0.3333, 0.4754], ["C", 0.6667, 0.6667, 0.4754], ["C", 0.8333, 0.0, 0.4754], ["C", 0.6667, 0.1667, 0.4754], ["C", 0.8333, 0.5, 0.4754], ["C", 0.0, 0.8333, 0.4754], ["C", 0.0, 0.3333, 0.4754], ["Si", 0.1667, 0.6667, 0.4341], ["Si", 0.3333, 0.0, 0.4341], ["Si", 0.1667, 0.1667, 0.4341], ["Si", 0.3333, 0.5, 0.4341], ["Si", 0.5, 0.8333, 0.4341], ["Si", 0.5, 0.3333, 0.4341], ["Si", 0.6667, 0.6667, 0.4341], ["Si", 0.8333, 0.0, 0.4341], ["Si", 0.6667, 0.1667, 0.4341], ["Si", 0.8333, 0.5, 0.4341], ["Si", 0.0, 0.8333, 0.4341], ["Si", 0.0, 0.3333, 0.4341], ["C", 1.0, 0.5, 0.4205], ["C", 0.1667, 0.8333, 0.4205], ["C", 0.0, 0.0, 0.4205], ["C", 0.1667, 0.3333, 0.4205], ["C", 0.3333, 0.6667, 0.4205], ["C", 0.3333, 0.1667, 0.4205], ["C", 0.5, 0.5, 0.4205], ["C", 0.6667, 0.8333, 0.4205], ["C", 0.5, 1.0, 0.4205], ["C", 0.6667, 0.3333, 0.4205], ["C", 0.8333, 0.6667, 0.4205], ["C", 0.8333, 0.1667, 0.4205], ["Si", 1.0, 0.5, 0.3791], ["Si", 0.1667, 0.8333, 0.3791], ["Si", 0.0, 0.0, 0.3791], ["Si", 0.1667, 0.3333, 0.3791], ["Si", 0.3333, 0.6667, 0.3791], ["Si", 0.3333, 0.1667, 0.3791], ["Si", 0.5, 0.5, 0.3791], ["Si", 0.6667, 0.8333, 0.3791], ["Si", 0.5, 1.0, 0.3791], ["Si", 0.6667, 0.3333, 0.3791], ["Si", 0.8333, 0.6667, 0.3791], ["Si", 0.8333, 0.1667, 0.3791], ["C", 0.1667, 0.6667, 0.3653], ["C", 0.3333, 0.0, 0.3653], ["C", 0.1667, 0.1667, 0.3653], ["C", 0.3333, 0.5, 0.3653], ["C", 0.5, 0.8333, 0.3653], ["C", 0.5, 0.3333, 0.3653], ["C", 0.6667, 0.6667, 0.3653], ["C", 0.8333, 0.0, 0.3653], ["C", 0.6667, 0.1667, 0.3653], ["C", 0.8333, 0.5, 0.3653], ["C", 0.0, 0.8333, 0.3653], ["C", 0.0, 0.3333, 0.3653], ["H", 0.1667, 0.6667, 0.3419], ["H", 0.3333, 0.0, 0.3419], ["H", 0.1667, 0.1667, 0.3419], ["H", 0.3333, 0.5, 0.3419], ["H", 0.5, 0.8333, 0.3419], ["H", 0.5, 0.3333, 0.3419], ["H", 0.6667, 0.6667, 0.3419], ["H", 0.8333, 0.0, 0.3419], ["H", 0.6667, 0.1667, 0.3419], ["H", 0.8333, 0.5, 0.3419], ["H", 0.0, 0.8333, 0.3419], ["H", 0.0, 0.3333, 0.3419], ["Si", 0.006, 0.5056, 0.0001], ["Si", 0.1687, 0.837, 0.0004], ["Si", 0.9982, 0.0058, 0.9977], ["Si", 0.1722, 0.3368, 0.0001], ["Si", 0.3369, 0.672, 0.0033], ["Si", 0.3356, 0.1701, 0.9978], ["Si", 0.5035, 0.5034, 0.0022], ["Si", 0.6663, 0.8356, 0.0034], ["Si", 0.4996, 0.0028, 0.9983], ["Si", 0.6684, 0.3421, 1.0], ["Si", 0.8337, 0.6722, 0.9972], ["Si", 0.8295, 0.1694, 0.0007], ["C", 0.1693, 0.6711, 0.0147], ["C", 0.3346, 0.0034, 0.0127], ["C", 0.1674, 0.1678, 0.0128], ["C", 0.3358, 0.5044, 0.0142], ["C", 0.5008, 0.8386, 0.0151], ["C", 0.499, 0.3348, 0.0145], ["C", 0.6695, 0.6702, 0.0149], ["C", 0.8336, 0.0039, 0.0141], ["C", 0.6638, 0.1703, 0.0133], ["C", 0.8392, 0.5074, 0.013], ["C", 0.0008, 0.8384, 0.0116], ["C", 0.002, 0.336, 0.013], ["Si", 0.1667, 0.6674, 0.0558], ["Si", 0.3339, 0.0012, 0.0546], ["Si", 0.1667, 0.1663, 0.0544], ["Si", 0.3337, 0.5004, 0.0556], ["Si", 0.5, 0.8347, 0.0559], ["Si", 0.4994, 0.3328, 0.0552], ["Si", 0.6678, 0.6669, 0.0556], ["Si", 0.834, 0.001, 0.0553], ["Si", 0.6656, 0.1672, 0.0548], ["Si", 0.8345, 0.5017, 0.0546], ["Si", 0.9998, 0.8342, 0.0541], ["Si", 0.0, 0.3336, 0.0548], ["C", 0.1667, 0.5, 0.0687], ["C", 0.3333, 0.8333, 0.0687], ["C", 0.1667, 1.0, 0.0687], ["C", 0.3333, 0.3333, 0.0687], ["C", 0.5, 0.6667, 0.0687], ["C", 0.5, 0.1667, 0.0687], ["C", 0.6667, 0.5, 0.0687], ["C", 0.8333, 0.8333, 0.0687], ["C", 0.6667, 1.0, 0.0687], ["C", 0.8333, 0.3333, 0.0687], ["C", 0.0, 0.6667, 0.0687], ["C", 0.0, 0.1667, 0.0687], ["Si", 0.1667, 0.5, 0.1101], ["Si", 0.3333, 0.8333, 0.1101], ["Si", 0.1667, 1.0, 0.1101], ["Si", 0.3333, 0.3333, 0.1101], ["Si", 0.5, 0.6667, 0.1101], ["Si", 0.5, 0.1667, 0.1101], ["Si", 0.6667, 0.5, 0.1101], ["Si", 0.8333, 0.8333, 0.1101], ["Si", 0.6667, 1.0, 0.1101], ["Si", 0.8333, 0.3333, 0.1101], ["Si", 0.0, 0.6667, 0.1101], ["Si", 0.0, 0.1667, 0.1101], ["C", 0.1667, 0.6667, 0.1239], ["C", 0.3333, 0.0, 0.1239], ["C", 0.1667, 0.1667, 0.1239], ["C", 0.3333, 0.5, 0.1239], ["C", 0.5, 0.8333, 0.1239], ["C", 0.5, 0.3333, 0.1239], ["C", 0.6667, 0.6667, 0.1239], ["C", 0.8333, 0.0, 0.1239], ["C", 0.6667, 0.1667, 0.1239], ["C", 0.8333, 0.5, 0.1239], ["C", 0.0, 0.8333, 0.1239], ["C", 0.0, 0.3333, 0.1239], ["Si", 0.1667, 0.6667, 0.1652], ["Si", 0.3333, 0.0, 0.1652], ["Si", 0.1667, 0.1667, 0.1652], ["Si", 0.3333, 0.5, 0.1652], ["Si", 0.5, 0.8333, 0.1652], ["Si", 0.5, 0.3333, 0.1652], ["Si", 0.6667, 0.6667, 0.1652], ["Si", 0.8333, 0.0, 0.1652], ["Si", 0.6667, 0.1667, 0.1652], ["Si", 0.8333, 0.5, 0.1652], ["Si", 0.0, 0.8333, 0.1652], ["Si", 0.0, 0.3333, 0.1652], ["C", 1.0, 0.5, 0.1788], ["C", 0.1667, 0.8333, 0.1788], ["C", 0.0, 0.0, 0.1788], ["C", 0.1667, 0.3333, 0.1788], ["C", 0.3333, 0.6667, 0.1788], ["C", 0.3333, 0.1667, 0.1788], ["C", 0.5, 0.5, 0.1788], ["C", 0.6667, 0.8333, 0.1788], ["C", 0.5, 1.0, 0.1788], ["C", 0.6667, 0.3333, 0.1788], ["C", 0.8333, 0.6667, 0.1788], ["C", 0.8333, 0.1667, 0.1788], ["Si", 1.0, 0.5, 0.2203], ["Si", 0.1667, 0.8333, 0.2203], ["Si", 0.0, 0.0, 0.2203], ["Si", 0.1667, 0.3333, 0.2203], ["Si", 0.3333, 0.6667, 0.2203], ["Si", 0.3333, 0.1667, 0.2203], ["Si", 0.5, 0.5, 0.2203], ["Si", 0.6667, 0.8333, 0.2203], ["Si", 0.5, 1.0, 0.2203], ["Si", 0.6667, 0.3333, 0.2203], ["Si", 0.8333, 0.6667, 0.2203], ["Si", 0.8333, 0.1667, 0.2203], ["C", 0.1667, 0.6667, 0.234], ["C", 0.3333, 0.0, 0.234], ["C", 0.1667, 0.1667, 0.234], ["C", 0.3333, 0.5, 0.234], ["C", 0.5, 0.8333, 0.234], ["C", 0.5, 0.3333, 0.234], ["C", 0.6667, 0.6667, 0.234], ["C", 0.8333, 0.0, 0.234], ["C", 0.6667, 0.1667, 0.234], ["C", 0.8333, 0.5, 0.234], ["C", 0.0, 0.8333, 0.234], ["C", 0.0, 0.3333, 0.234], ["H", 0.1667, 0.6667, 0.2574], ["H", 0.3333, 0.0, 0.2574], ["H", 0.1667, 0.1667, 0.2574], ["H", 0.3333, 0.5, 0.2574], ["H", 0.5, 0.8333, 0.2574], ["H", 0.5, 0.3333, 0.2574], ["H", 0.6667, 0.6667, 0.2574], ["H", 0.8333, 0.0, 0.2574], ["H", 0.6667, 0.1667, 0.2574], ["H", 0.8333, 0.5, 0.2574], ["H", 0.0, 0.8333, 0.2574], ["H", 0.0, 0.3333, 0.2574], ["Y", 0.689, 0.5214, 0.6656], ["O", 0.2421, 0.3247, 0.8345], ["O", 0.2309, 0.006, 0.6931], ["Y", 0.2821, 0.2457, 0.68], ["O", 0.7941, 0.719, 0.8327], ["O", 0.8561, 0.6742, 0.6351], ["O", 0.5874, 0.0904, 0.6915], ["O", 0.1767, 0.8183, 0.9639], ["O", 0.9923, 0.7796, 0.7521], ["O", 0.5019, 0.5705, 0.8436], ["Y", 0.9822, 0.0798, 0.8094], ["Y", 0.6508, 0.2434, 0.7863], ["O", 0.1036, 0.6916, 0.6892], ["O", 0.6971, 0.6409, 0.7797], ["Y", 0.5944, 0.9716, 0.7316], ["O", 0.8044, 0.986, 0.7154], ["Si", 0.84, 0.3861, 0.836], ["Y", 0.749, 0.244, 0.659], ["O", 0.3234, 0.186, 0.637], ["O", 0.4525, 0.4718, 0.751], ["O", 0.298, 0.4727, 0.6908], ["N", 0.0966, 0.4971, 0.7398], ["Y", 0.8054, 0.8463, 0.9299], ["O", 0.3203, 0.5713, 0.8023], ["Y", 0.7871, 0.8024, 0.7403], ["Y", 0.9289, 0.6968, 0.7989], ["N", 0.7899, 0.9629, 0.8433], ["O", 0.3429, 0.6914, 0.965], ["N", 0.0508, 0.9651, 0.8453], ["Y", 0.0678, 0.4926, 0.8857], ["N", 0.4566, 0.8622, 0.8275], ["O", 0.2008, 0.0673, 0.7906], ["Y", 0.6284, 0.7911, 0.8075], ["O", 0.6826, 0.2321, 0.8357], ["O", 0.3368, 0.1675, 0.962], ["Y", 0.2082, 0.9929, 0.7426], ["O", 0.8553, 0.4948, 0.8627], ["N", 0.2096, 0.7033, 0.9137], ["Y", 0.9756, 0.2304, 0.7321], ["O", 0.4513, 0.083, 0.7506], ["Si", 0.665, 0.5081, 0.9485], ["O", 0.7902, 0.414, 0.6923], ["Y", 0.5863, 0.2599, 0.7175], ["O", 0.5639, 0.0572, 0.898], ["Y", 0.1316, 0.1693, 0.8749], ["Y", 0.3576, 0.3557, 0.931], ["Y", 0.071, 0.476, 0.7877], ["O", 0.8293, 0.7114, 0.6978], ["O", 0.4988, 0.3611, 0.6921], ["Y", 0.2541, 0.9571, 0.8295], ["O", 0.176, 0.3637, 0.9032], ["O", 0.2928, 0.9324, 0.8744], ["Si", 0.5902, 0.4798, 0.7683], ["O", 0.5138, 0.5046, 0.9664], ["O", 0.5137, 0.3517, 0.7929], ["Y", 0.3651, 0.9066, 0.6688], ["O", 0.9742, 0.4644, 0.635], ["O", 0.1875, 0.8521, 0.6349], ["O", 0.5229, 0.0322, 0.6354], ["N", 0.157, 0.7248, 0.8087], ["O", 0.9658, 0.2581, 0.6848], ["Y", 0.3472, 0.5979, 0.7327], ["Si", 0.331, 0.5016, 0.8368], ["Y", 0.6763, 0.2062, 0.9345], ["O", 0.6669, 0.3545, 0.6337], ["Y", 0.4149, 0.8201, 0.8791], ["O", 0.179, 0.1824, 0.7338], ["O", 0.2752, 0.16, 0.9046], ["O", 0.0643, 0.2703, 0.7812], ["O", 0.695, 0.4369, 0.7499], ["O", 0.1907, 0.3445, 0.9648], ["Si", 0.1807, 0.6767, 0.9487], ["O", 0.0073, 0.9985, 0.6379], ["Si", 0.509, 0.8356, 0.9499], ["O", 0.9531, 0.327, 0.8456], ["Si", 0.8707, 0.8653, 0.8543], ["N", 0.259, 0.5962, 0.8534], ["O", 0.9775, 0.0102, 0.9621], ["Y", 0.2804, 0.2898, 0.7783], ["N", 0.4988, 0.9838, 0.96], ["Y", 0.3047, 0.9877, 0.9209], ["O", 0.4326, 0.7841, 0.7017], ["O", 0.7573, 0.1906, 0.7512], ["Si", 0.2982, 0.71, 0.8217], ["Y", 0.1181, 0.5046, 0.6716], ["O", 0.0488, 0.5296, 0.9641], ["O", 0.8744, 0.2947, 0.9079], ["Y", 0.8458, 0.01, 0.6656], ["Y", 0.7605, 0.1231, 0.8702], ["O", 0.9236, 0.0585, 0.902], ["O", 0.5463, 0.8016, 0.918], ["N", 0.6695, 0.3644, 0.9637], ["N", 0.8579, 0.4542, 0.8019], ["Y", 0.0005, 0.2227, 0.9357], ["O", 0.6439, 0.83, 0.9673], ["N", 0.3108, 0.6688, 0.6402], ["O", 0.8409, 0.9255, 0.7811], ["N", 0.673, 0.8361, 0.6407], ["Y", 0.4791, 0.6649, 0.6638], ["Y", 0.6769, 0.5494, 0.8694], ["O", 0.506, 0.5059, 0.6366], ["O", 0.8188, 0.7746, 0.8857], ["O", 0.8202, 0.1712, 0.9651], ["O", 0.5573, 0.7823, 0.7568], ["Y", 0.0277, 0.8248, 0.6665], ["Y", 0.9449, 0.5824, 0.7236], ["N", 0.5981, 0.4753, 0.9143], ["O", 0.8489, 0.1562, 0.6322], ["N", 0.8082, 0.6702, 0.9601]]}, "structure_after_r2scan": {"lattice_angstrom": [[9.228, 5.328, 0.0], [-9.228, 5.328, 0.0], [0.0, 0.0, 45.727]], "sites_fractional": [["Si", 0.9963, 0.4972, 0.5999], ["Si", 0.1684, 0.8336, 0.5992], ["Si", 0.9984, 0.994, 0.6008], ["Si", 0.1665, 0.3323, 0.5915], ["Si", 0.3261, 0.6669, 0.6027], ["Si", 0.3317, 0.1692, 0.6019], ["Si", 0.5031, 0.5001, 0.6002], ["Si", 0.6647, 0.8329, 0.603], ["Si", 0.4968, 0.9994, 0.5993], ["Si", 0.6647, 0.3363, 0.5969], ["Si", 0.8336, 0.665, 0.5993], ["Si", 0.8361, 0.1623, 0.598], ["C", 0.1632, 0.6643, 0.586], ["C", 0.3326, 0.003, 0.5859], ["C", 0.1635, 0.1631, 0.5862], ["C", 0.3343, 0.5016, 0.587], ["C", 0.4969, 0.8314, 0.5871], ["C", 0.4961, 0.3325, 0.5853], ["C", 0.6669, 0.6675, 0.5864], ["C", 0.8334, 0.9958, 0.5861], ["C", 0.6683, 0.1669, 0.586], ["C", 0.8333, 0.4998, 0.5847], ["C", 0.0006, 0.8322, 0.5859], ["C", 0.9995, 0.3323, 0.5848], ["Si", 0.1663, 0.6668, 0.5448], ["Si", 0.3335, 0.0009, 0.5448], ["Si", 0.1658, 0.1649, 0.5439], ["Si", 0.3344, 0.5014, 0.5441], ["Si", 0.499, 0.8326, 0.5455], ["Si", 0.4991, 0.333, 0.5444], ["Si", 0.667, 0.6671, 0.5451], ["Si", 0.8327, 0.9979, 0.5448], ["Si", 0.6666, 0.166, 0.5444], ["Si", 0.8338, 0.5009, 0.5441], ["Si", 0.9995, 0.8328, 0.5446], ["Si", 0.9995, 0.3332, 0.5432], ["C", 0.1667, 0.5, 0.5306], ["C", 0.3333, 0.8333, 0.5306], ["C", 0.1667, 1.0, 0.5306], ["C", 0.3333, 0.3333, 0.5306], ["C", 0.5, 0.6667, 0.5306], ["C", 0.5, 0.1667, 0.5306], ["C", 0.6667, 0.5, 0.5306], ["C", 0.8333, 0.8333, 0.5306], ["C", 0.6667, 1.0, 0.5306], ["C", 0.8333, 0.3333, 0.5306], ["C", 0.0, 0.6667, 0.5306], ["C", 0.0, 0.1667, 0.5306], ["Si", 0.1667, 0.5, 0.4892], ["Si", 0.3333, 0.8333, 0.4892], ["Si", 0.1667, 1.0, 0.4892], ["Si", 0.3333, 0.3333, 0.4892], ["Si", 0.5, 0.6667, 0.4892], ["Si", 0.5, 0.1667, 0.4892], ["Si", 0.6667, 0.5, 0.4892], ["Si", 0.8333, 0.8333, 0.4892], ["Si", 0.6667, 1.0, 0.4892], ["Si", 0.8333, 0.3333, 0.4892], ["Si", 0.0, 0.6667, 0.4892], ["Si", 0.0, 0.1667, 0.4892], ["C", 0.1667, 0.6667, 0.4754], ["C", 0.3333, 0.0, 0.4754], ["C", 0.1667, 0.1667, 0.4754], ["C", 0.3333, 0.5, 0.4754], ["C", 0.5, 0.8333, 0.4754], ["C", 0.5, 0.3333, 0.4754], ["C", 0.6667, 0.6667, 0.4754], ["C", 0.8333, 0.0, 0.4754], ["C", 0.6667, 0.1667, 0.4754], ["C", 0.8333, 0.5, 0.4754], ["C", 0.0, 0.8333, 0.4754], ["C", 0.0, 0.3333, 0.4754], ["Si", 0.1667, 0.6667, 0.4341], ["Si", 0.3333, 0.0, 0.4341], ["Si", 0.1667, 0.1667, 0.4341], ["Si", 0.3333, 0.5, 0.4341], ["Si", 0.5, 0.8333, 0.4341], ["Si", 0.5, 0.3333, 0.4341], ["Si", 0.6667, 0.6667, 0.4341], ["Si", 0.8333, 0.0, 0.4341], ["Si", 0.6667, 0.1667, 0.4341], ["Si", 0.8333, 0.5, 0.4341], ["Si", 0.0, 0.8333, 0.4341], ["Si", 0.0, 0.3333, 0.4341], ["C", 1.0, 0.5, 0.4205], ["C", 0.1667, 0.8333, 0.4205], ["C", 0.0, 0.0, 0.4205], ["C", 0.1667, 0.3333, 0.4205], ["C", 0.3333, 0.6667, 0.4205], ["C", 0.3333, 0.1667, 0.4205], ["C", 0.5, 0.5, 0.4205], ["C", 0.6667, 0.8333, 0.4205], ["C", 0.5, 1.0, 0.4205], ["C", 0.6667, 0.3333, 0.4205], ["C", 0.8333, 0.6667, 0.4205], ["C", 0.8333, 0.1667, 0.4205], ["Si", 1.0, 0.5, 0.3791], ["Si", 0.1667, 0.8333, 0.3791], ["Si", 0.0, 0.0, 0.3791], ["Si", 0.1667, 0.3333, 0.3791], ["Si", 0.3333, 0.6667, 0.3791], ["Si", 0.3333, 0.1667, 0.3791], ["Si", 0.5, 0.5, 0.3791], ["Si", 0.6667, 0.8333, 0.3791], ["Si", 0.5, 1.0, 0.3791], ["Si", 0.6667, 0.3333, 0.3791], ["Si", 0.8333, 0.6667, 0.3791], ["Si", 0.8333, 0.1667, 0.3791], ["C", 0.1667, 0.6667, 0.3653], ["C", 0.3333, 0.0, 0.3653], ["C", 0.1667, 0.1667, 0.3653], ["C", 0.3333, 0.5, 0.3653], ["C", 0.5, 0.8333, 0.3653], ["C", 0.5, 0.3333, 0.3653], ["C", 0.6667, 0.6667, 0.3653], ["C", 0.8333, 0.0, 0.3653], ["C", 0.6667, 0.1667, 0.3653], ["C", 0.8333, 0.5, 0.3653], ["C", 0.0, 0.8333, 0.3653], ["C", 0.0, 0.3333, 0.3653], ["H", 0.1667, 0.6667, 0.3419], ["H", 0.3333, 0.0, 0.3419], ["H", 0.1667, 0.1667, 0.3419], ["H", 0.3333, 0.5, 0.3419], ["H", 0.5, 0.8333, 0.3419], ["H", 0.5, 0.3333, 0.3419], ["H", 0.6667, 0.6667, 0.3419], ["H", 0.8333, 0.0, 0.3419], ["H", 0.6667, 0.1667, 0.3419], ["H", 0.8333, 0.5, 0.3419], ["H", 0.0, 0.8333, 0.3419], ["H", 0.0, 0.3333, 0.3419], ["Si", 0.005, 0.5018, 0.0], ["Si", 0.1682, 0.8329, 0.9997], ["Si", 0.9969, 0.0007, 0.9976], ["Si", 0.1712, 0.333, 0.9997], ["Si", 0.3361, 0.6678, 0.0031], ["Si", 0.3343, 0.1658, 0.9977], ["Si", 0.5027, 0.4995, 0.0018], ["Si", 0.6657, 0.8318, 0.0032], ["Si", 0.4991, 0.9984, 0.998], ["Si", 0.6679, 0.3376, 0.9999], ["Si", 0.8324, 0.6671, 0.9971], ["Si", 0.8297, 0.1662, 0.0006], ["C", 0.1689, 0.6679, 0.0145], ["C", 0.3338, 0.9994, 0.0123], ["C", 0.1664, 0.1644, 0.0126], ["C", 0.3351, 0.5008, 0.0139], ["C", 0.5001, 0.8347, 0.0149], ["C", 0.4984, 0.3315, 0.0143], ["C", 0.6686, 0.6668, 0.0146], ["C", 0.8329, 0.0004, 0.0139], ["C", 0.6637, 0.1665, 0.0131], ["C", 0.8385, 0.5036, 0.013], ["C", 0.0005, 0.8343, 0.0112], ["C", 0.0018, 0.3331, 0.0129], ["Si", 0.1666, 0.667, 0.0556], ["Si", 0.3337, 0.0004, 0.0543], ["Si", 0.1664, 0.1656, 0.0542], ["Si", 0.3336, 0.4997, 0.0554], ["Si", 0.4998, 0.8341, 0.0558], ["Si", 0.4992, 0.3323, 0.055], ["Si", 0.6676, 0.6663, 0.0554], ["Si", 0.8339, 0.0003, 0.0551], ["Si", 0.6653, 0.1664, 0.0547], ["Si", 0.8345, 0.5011, 0.0544], ["Si", 0.9999, 0.8335, 0.054], ["Si", 0.0, 0.3331, 0.0547], ["C", 0.1667, 0.5, 0.0687], ["C", 0.3333, 0.8333, 0.0687], ["C", 0.1667, 1.0, 0.0687], ["C", 0.3333, 0.3333, 0.0687], ["C", 0.5, 0.6667, 0.0687], ["C", 0.5, 0.1667, 0.0687], ["C", 0.6667, 0.5, 0.0687], ["C", 0.8333, 0.8333, 0.0687], ["C", 0.6667, 1.0, 0.0687], ["C", 0.8333, 0.3333, 0.0687], ["C", 0.0, 0.6667, 0.0687], ["C", 0.0, 0.1667, 0.0687], ["Si", 0.1667, 0.5, 0.1101], ["Si", 0.3333, 0.8333, 0.1101], ["Si", 0.1667, 1.0, 0.1101], ["Si", 0.3333, 0.3333, 0.1101], ["Si", 0.5, 0.6667, 0.1101], ["Si", 0.5, 0.1667, 0.1101], ["Si", 0.6667, 0.5, 0.1101], ["Si", 0.8333, 0.8333, 0.1101], ["Si", 0.6667, 1.0, 0.1101], ["Si", 0.8333, 0.3333, 0.1101], ["Si", 0.0, 0.6667, 0.1101], ["Si", 0.0, 0.1667, 0.1101], ["C", 0.1667, 0.6667, 0.1239], ["C", 0.3333, 0.0, 0.1239], ["C", 0.1667, 0.1667, 0.1239], ["C", 0.3333, 0.5, 0.1239], ["C", 0.5, 0.8333, 0.1239], ["C", 0.5, 0.3333, 0.1239], ["C", 0.6667, 0.6667, 0.1239], ["C", 0.8333, 0.0, 0.1239], ["C", 0.6667, 0.1667, 0.1239], ["C", 0.8333, 0.5, 0.1239], ["C", 0.0, 0.8333, 0.1239], ["C", 0.0, 0.3333, 0.1239], ["Si", 0.1667, 0.6667, 0.1652], ["Si", 0.3333, 0.0, 0.1652], ["Si", 0.1667, 0.1667, 0.1652], ["Si", 0.3333, 0.5, 0.1652], ["Si", 0.5, 0.8333, 0.1652], ["Si", 0.5, 0.3333, 0.1652], ["Si", 0.6667, 0.6667, 0.1652], ["Si", 0.8333, 0.0, 0.1652], ["Si", 0.6667, 0.1667, 0.1652], ["Si", 0.8333, 0.5, 0.1652], ["Si", 0.0, 0.8333, 0.1652], ["Si", 0.0, 0.3333, 0.1652], ["C", 1.0, 0.5, 0.1788], ["C", 0.1667, 0.8333, 0.1788], ["C", 0.0, 0.0, 0.1788], ["C", 0.1667, 0.3333, 0.1788], ["C", 0.3333, 0.6667, 0.1788], ["C", 0.3333, 0.1667, 0.1788], ["C", 0.5, 0.5, 0.1788], ["C", 0.6667, 0.8333, 0.1788], ["C", 0.5, 1.0, 0.1788], ["C", 0.6667, 0.3333, 0.1788], ["C", 0.8333, 0.6667, 0.1788], ["C", 0.8333, 0.1667, 0.1788], ["Si", 1.0, 0.5, 0.2203], ["Si", 0.1667, 0.8333, 0.2203], ["Si", 0.0, 0.0, 0.2203], ["Si", 0.1667, 0.3333, 0.2203], ["Si", 0.3333, 0.6667, 0.2203], ["Si", 0.3333, 0.1667, 0.2203], ["Si", 0.5, 0.5, 0.2203], ["Si", 0.6667, 0.8333, 0.2203], ["Si", 0.5, 1.0, 0.2203], ["Si", 0.6667, 0.3333, 0.2203], ["Si", 0.8333, 0.6667, 0.2203], ["Si", 0.8333, 0.1667, 0.2203], ["C", 0.1667, 0.6667, 0.234], ["C", 0.3333, 0.0, 0.234], ["C", 0.1667, 0.1667, 0.234], ["C", 0.3333, 0.5, 0.234], ["C", 0.5, 0.8333, 0.234], ["C", 0.5, 0.3333, 0.234], ["C", 0.6667, 0.6667, 0.234], ["C", 0.8333, 0.0, 0.234], ["C", 0.6667, 0.1667, 0.234], ["C", 0.8333, 0.5, 0.234], ["C", 0.0, 0.8333, 0.234], ["C", 0.0, 0.3333, 0.234], ["H", 0.1667, 0.6667, 0.2574], ["H", 0.3333, 0.0, 0.2574], ["H", 0.1667, 0.1667, 0.2574], ["H", 0.3333, 0.5, 0.2574], ["H", 0.5, 0.8333, 0.2574], ["H", 0.5, 0.3333, 0.2574], ["H", 0.6667, 0.6667, 0.2574], ["H", 0.8333, 0.0, 0.2574], ["H", 0.6667, 0.1667, 0.2574], ["H", 0.8333, 0.5, 0.2574], ["H", 0.0, 0.8333, 0.2574], ["H", 0.0, 0.3333, 0.2574], ["Y", 0.6755, 0.4949, 0.6661], ["O", 0.236, 0.2992, 0.8339], ["O", 0.2104, 0.975, 0.6933], ["Y", 0.2588, 0.2215, 0.6811], ["O", 0.7892, 0.6966, 0.8327], ["O", 0.841, 0.6595, 0.635], ["O", 0.5635, 0.0565, 0.6919], ["O", 0.1767, 0.8117, 0.963], ["O", 0.9831, 0.7476, 0.7518], ["O", 0.4959, 0.5426, 0.8427], ["Y", 0.9776, 0.0556, 0.8095], ["Y", 0.6466, 0.2147, 0.7862], ["O", 0.0916, 0.6637, 0.6881], ["O", 0.6921, 0.6136, 0.7799], ["Y", 0.5866, 0.9461, 0.7316], ["O", 0.7999, 0.9639, 0.714], ["Si", 0.8373, 0.3616, 0.8355], ["Y", 0.6916, 0.1963, 0.6561], ["O", 0.3155, 0.1814, 0.6366], ["O", 0.4489, 0.4426, 0.7506], ["O", 0.3132, 0.4659, 0.6901], ["N", 0.0875, 0.4652, 0.7378], ["Y", 0.8009, 0.8305, 0.9299], ["O", 0.3129, 0.5437, 0.8018], ["Y", 0.7798, 0.7771, 0.7402], ["Y", 0.9229, 0.6699, 0.799], ["N", 0.7862, 0.9404, 0.8429], ["O", 0.3426, 0.6862, 0.9648], ["N", 0.0457, 0.9403, 0.8453], ["Y", 0.0647, 0.4742, 0.8858], ["N", 0.4542, 0.8337, 0.8266], ["O", 0.1924, 0.0386, 0.7904], ["Y", 0.6256, 0.7646, 0.808], ["O", 0.6813, 0.2065, 0.8351], ["O", 0.335, 0.161, 0.9619], ["Y", 0.1993, 0.9622, 0.7432], ["O", 0.8509, 0.473, 0.8615], ["N", 0.209, 0.6886, 0.9132], ["Y", 0.9768, 0.2015, 0.7324], ["O", 0.4427, 0.0523, 0.7507], ["Si", 0.6629, 0.4986, 0.9486], ["O", 0.776, 0.3732, 0.691], ["Y", 0.5715, 0.2319, 0.718], ["O", 0.5605, 0.0437, 0.8981], ["Y", 0.1287, 0.1492, 0.8749], ["Y", 0.3552, 0.341, 0.9312], ["Y", 0.067, 0.4513, 0.7861], ["O", 0.8154, 0.6761, 0.6983], ["O", 0.4864, 0.3242, 0.6902], ["Y", 0.2452, 0.9308, 0.8293], ["O", 0.1712, 0.3425, 0.9023], ["O", 0.2946, 0.9141, 0.8735], ["Si", 0.5866, 0.4527, 0.7683], ["O", 0.5128, 0.4977, 0.9658], ["O", 0.51, 0.3222, 0.7924], ["Y", 0.3433, 0.8761, 0.6696], ["O", 0.9835, 0.4695, 0.6347], ["O", 0.1768, 0.8382, 0.6347], ["O", 0.4979, 0.0127, 0.6349], ["N", 0.1535, 0.7001, 0.8079], ["O", 0.0316, 0.2285, 0.6846], ["Y", 0.3457, 0.5727, 0.7321], ["Si", 0.3244, 0.4761, 0.8366], ["Y", 0.677, 0.1985, 0.9345], ["O", 0.6592, 0.3444, 0.6324], ["Y", 0.4124, 0.7995, 0.8785], ["O", 0.1805, 0.158, 0.7349], ["O", 0.2783, 0.1464, 0.9036], ["O", 0.0602, 0.2447, 0.7804], ["O", 0.6912, 0.4109, 0.7494], ["O", 0.1877, 0.3379, 0.9642], ["Si", 0.1789, 0.6682, 0.9483], ["O", 0.0037, 0.985, 0.6372], ["Si", 0.5085, 0.8292, 0.9498], ["O", 0.9506, 0.3044, 0.8456], ["Si", 0.8664, 0.843, 0.8545], ["N", 0.2543, 0.5723, 0.853], ["O", 0.9747, 0.001, 0.9618], ["Y", 0.2768, 0.2624, 0.7787], ["N", 0.4991, 0.9779, 0.9595], ["Y", 0.3144, 0.9778, 0.9196], ["O", 0.4203, 0.7619, 0.7023], ["O", 0.7514, 0.1634, 0.7506], ["Si", 0.2937, 0.6843, 0.8212], ["Y", 0.1168, 0.48, 0.6709], ["O", 0.0463, 0.5234, 0.9639], ["O", 0.8722, 0.2773, 0.9074], ["Y", 0.8523, 0.0065, 0.6649], ["Y", 0.7604, 0.1025, 0.8709], ["O", 0.9202, 0.0416, 0.9014], ["O", 0.5439, 0.7917, 0.9179], ["N", 0.6682, 0.3557, 0.9634], ["N", 0.8551, 0.4277, 0.801], ["Y", 0.9984, 0.2059, 0.9358], ["O", 0.6434, 0.8243, 0.967], ["N", 0.3095, 0.6573, 0.6401], ["O", 0.8372, 0.902, 0.7805], ["N", 0.669, 0.8398, 0.6401], ["Y", 0.4823, 0.6611, 0.6636], ["Y", 0.6726, 0.5275, 0.8694], ["O", 0.5094, 0.5051, 0.636], ["O", 0.813, 0.7537, 0.8859], ["O", 0.8218, 0.1674, 0.9649], ["O", 0.557, 0.7535, 0.7549], ["Y", 0.0131, 0.7982, 0.6665], ["Y", 0.931, 0.5491, 0.7225], ["N", 0.5966, 0.463, 0.9142], ["O", 0.8487, 0.1628, 0.634], ["N", 0.807, 0.6611, 0.9597]]}, "definitions": "The barrier for holes is the channel's valence edge less the insulator's, and that for electrons is the insulator's conduction edge less the channel's. By our own rule, the glass's valence edge passes over one filled level for every 20 anions, which in oxides usually puts it 0.2 to 0.7 eV under the highest, and with nitrogen can put it further. Its conduction edge passes over up to as many empty levels that are spread over fewer than ten atoms.", "run_times": ["r²SCAN and HSE06 on the channel's crystal (8 atoms): 8 s on 16 vCPUs (Intel Xeon).", "melt, quench and vibrations of the glass with PET-MAD, 6 runs (103 atoms): 1,807 to 1,967 s each on 4 vCPUs (AMD EPYC).", "r²SCAN relaxation of the glass in the DFT code, 6 runs (103 atoms): 127 to 944 s each on 16 vCPUs (AMD EPYC).", "levels of the glass in the DFT code, once with HSE06 and twice with dielectric-dependent PBE0, 6 runs (103 atoms): 191 to 535 s each on 16 vCPUs (AMD EPYC, Intel Xeon).", "melt and quench of the insulator on the channel with PET-MAD, 10 runs (277 atoms): 583 to 3,719 s each on 16 vCPUs (AMD EPYC, Intel Xeon).", "r²SCAN relaxation of the stack in the DFT code, 10 runs (373 atoms): 190 to 739 s each on 16 vCPUs (AMD EPYC, Intel Xeon)."]}